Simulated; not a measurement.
{"formula": "Ca2MnF6", "space_group": "P4_2/mnm", "property": "band gap and magnetic moments under pressure", "method": {"name": "r²SCAN+U (U = 1.7 eV on Mn), from cells of slightly less and more volume with the shape and atoms relaxed, at 0 K", "program": "dft", "known_error": "In our tests of r²SCAN on nine mostly stiff crystals without moments, the gap's dE/d ln V was on average 1.0 eV from the measured one and its dE/dP 7 meV per GPa, though a soft crystal's error per GPa can be many times that, and those tests say nothing of a magnet's slopes."}, "notes": ["The remaining notes are on the crystal's structure and ground state.", "In our tests on five chlorides and bromides, the gap in r²SCAN with a U was up to 1.5 eV too narrow. We have tested no fluoride, whose gap may be several eV too narrow.", "r²SCAN+U can choose the wrong magnetic order, or give one to a crystal that really has none."], "caution": "Some of these results are doubtful; see the notes after them.", "structure": {"cell": {"a": 5.075, "c": 10.419}, "sites": [["Ca", "4e", 0, 0, 0.3339], ["Mn", "2a", 0, 0, 0], ["F", "4f", 0.2961, 0.2961, 0], ["F", "8j", 0.3113, 0.3113, 0.3405]], "relaxed_in": "r²SCAN+U (U = 1.7 eV on Mn)", "starting_structure": "a calculated one from the Alexandria database"}, "values": {"gap_slope_with_pressure_meV_per_GPa": -27.0, "gap_slope_with_log_volume_eV": 2.1, "least_direct_gap_slope_with_log_volume_eV": null, "log_moment_slope_with_log_volume": 0.0, "hydrostatic_bulk_modulus_GPa": 77.7}, "ground_state": {"method": "r²SCAN+U", "program": "dft", "energy_above_hull_meV_per_atom": 60, "band_gap_eV": 4.26, "magnetic_order": "ferromagnetic", "kind_of_order_is_decided_in_this_method": false}, "notes_on_the_results": {"notes": ["With 2% less and more volume (steps of 0.02 in ln V), and the shape and atoms relaxed, in the same magnetic order, the pressure changes by +1.63 and −1.48 GPa, which is a bulk modulus of 77.7 GPa. Each 1% of volume changes a by 0.41% and c by 0.18%.", "The r²SCAN+U gap changes by −43 meV when squeezed and by +41 meV when stretched, so dE/d ln V is 2.10 eV and dE/dP is −27.0 meV per GPa.", "The least direct gap changes by −31 meV when squeezed and by +12 meV when stretched. Those make no single slope. The squeezed side alone gives a dE/d ln V of 1.56 eV and the stretched side 0.61, and neither counts as a result.", "The integral of the spin density's size, which is 0.56 μB per atom, changes by 0.00% when squeezed and by 0.00% when stretched, so d ln m/d ln V is 0.00. The net moment doesn't change.", "The remaining notes are on the crystal's structure and ground state.", "The magnetic order is undecided, since the lowest states are too close to rank with confidence.", "The gap depends on the order: in r²SCAN+U and on the same k-points, another state, with opposed spins and no net moment, has a gap that is 0.24 eV wider."]}, "run_times": {"this_property": ["r²SCAN+U relaxation in a fixed cell, 5 runs (18 atoms, 144 k-points, spin-polarised): from 11 s (1 step) to 19 s (3 steps) on 16 vCPUs (AMD EPYC), summing to 78 s.", "r²SCAN+U single point with band energies, 3 runs (18 atoms, 144 k-points, bands at 15 k-points, spin-polarised): 9 to 12 s each on 16 vCPUs (AMD EPYC), summing to 33 s.", "Together these used 30 vCPU-minutes."]}}